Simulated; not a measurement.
{"material": "amorphous Si₁O₁.₄₅N₀.₃₆ on Ga₂AsP", "family": "amorphous insulators on silicon, germanium and other cubic channels", "design": {"channel": "Ga2AsP", "host": "Si", "guest": null, "share": 0.2, "nitrogen": 0.2}, "what": "one periodic stack of amorphous Si₁O₁.₄₅N₀.₃₆ and Ga₂AsP(001), with two interfaces", "formula": "Ga48As20N20O84P20Si51", "method": "A stack is periodic, with two abrupt interfaces on Ga₂AsP(001), and has no native oxide, interlayer, hydrogen or fixed charge. Both of the channel's faces end in Ga. The insulator has just enough extra anions to take the electrons of the faces' cut bonds. The channel is an unstrained, ordered cell of eight atoms, and not a random alloy. The insulator was melted and quenched between the faces by the learned potential PET-MAD, with every mass set to 25 u, under restraints that keep the channel whole, its back bonds free of anions, the anions apart and the film unpolarised. Then r²SCAN relaxed it for up to about eight steps at one k-point, with the channel's inner planes held, and lined up the two sides by the potentials at their atoms. The insulator's edges are medians over 6 cells of the glass alone, which PET-MAD quenched and r²SCAN relaxed. They are from PBE0 with 1/ε∞ of exact exchange, in one snapshot of PET-MAD's zero-point and 300 K vibrations. The channel's edges are HSE06's at r²SCAN's lattice, with the valence edge raised as spin–orbit coupling raises r²SCAN's. The code is our DFT code, but for the channel's lattice and spin–orbit shift and the glass's ε∞, which are VASP's.", "check_against_measurements": {"summary": "This method failed its check, against internal photoemission from one group on 12 channels and photoemission from seven groups on silicon. Between channels, a change in the insulator's conduction edge over the channel's valence edge was 0.68 eV off (root mean square), where 0.5 was allowed and predicting no change gives 0.70. A change of insulator was 0.69 eV off for electrons, against 0.64, and 0.87 for holes, against 0.92. Without silica, both were about twice as far off as predicting no change. Against internal photoemission, the conduction edges of insulators other than silica lay 0.5 eV too low on silicon, on average, and 0.5 eV too high on germanium. Barriers for holes were 0.7 eV too high on average, and Al₂O₃'s and HfO₂'s on silicon 0.9 to 2.3 eV too high. Nine of the alloy channels weren't compared, SiGe among them. The channel's gap, which the barrier for electrons subtracts, is unchecked, as are the density, the permittivity and the bonds.", "properties": {}}, "caveats": ["The potential feels no long-range field, and it sets where the ions near the interface end up, and so the interface's dipole. Melting eight pairs again in r²SCAN moved their mean barriers by up to 0.7 eV, and the standard errors leave that out.", "A stack has a gap if r²SCAN gives it over 0.3 eV at its one k-point. The others are averaged in, and the mean is unsound if they are the majority.", "By our own rule, a cell is partly crystallised if its cations' strongest Bragg peak is over half a perfect crystal's. Glassy ones have 0.15 to 0.4 of it, and some lie between.", "The hybrid's gaps of these glasses can miss those of real films by about 2 eV either way. Silica's is 9.9 eV against a measured 8.9 (Afanas'ev and Stesmans, 2000)."], "this_stack": {"electron_barrier_ev": 3.539, "hole_barrier_ev": 2.039, "r2scan_gap_at_one_k_point_ev": 0.353}, "mean_of_all_stacks": {"electron_barrier_ev": 3.496, "hole_barrier_ev": 2.09, "percent_with_a_gap": 60.0}, "partly_crystallised": false, "strongest_bragg_peak_of_the_cations": 0.2, "mean_atom_of_the_channel_faces": {"bonds_to_insulator_anions": 2.0, "bonds_to_insulator_cations": 0.125, "bonds_along_the_face": 0.0, "share_with_under_four_bonds": 0.062}, "largest_force_left_ev_angstrom": 0.08, "quench_ps": 13.8, "structure_from_learned_potential": {"lattice_angstrom": [[11.115, 0.0, 0.0], [0.0, 11.115, 0.0], [0.0, 0.0, 33.409]], "sites_fractional": [["Ga", 0.0445, 0.995, 0.4127], ["Ga", 0.2459, 0.2696, 0.4137], ["Ga", 0.025, 0.5015, 0.4156], ["Ga", 0.2528, 0.737, 0.4122], ["Ga", 0.5299, 0.0464, 0.4252], ["Ga", 0.75, 0.2387, 0.4207], ["Ga", 0.5026, 0.4842, 0.4144], ["Ga", 0.7447, 0.7463, 0.4116], ["P", 0.1231, 0.3775, 0.3684], ["As", 0.3817, 0.1324, 0.378], ["P", 0.1353, 0.8609, 0.3696], ["As", 0.3964, 0.6292, 0.373], ["P", 0.6393, 0.3718, 0.3773], ["As", 0.8922, 0.1245, 0.378], ["P", 0.6254, 0.8895, 0.3793], ["As", 0.8879, 0.6287, 0.3756], ["Ga", 0.0019, 0.248, 0.3313], ["Ga", 0.2526, 0.0021, 0.3332], ["Ga", 0.0048, 0.7505, 0.3301], ["Ga", 0.2528, 0.5055, 0.3319], ["Ga", 0.5089, 0.2531, 0.3334], ["Ga", 0.7551, 0.0052, 0.3352], ["Ga", 0.5149, 0.762, 0.3326], ["Ga", 0.7511, 0.5037, 0.3338], ["P", 0.125, 0.125, 0.2911], ["As", 0.375, 0.375, 0.2911], ["P", 0.125, 0.625, 0.2911], ["As", 0.375, 0.875, 0.2911], ["P", 0.625, 0.125, 0.2911], ["As", 0.875, 0.375, 0.2911], ["P", 0.625, 0.625, 0.2911], ["As", 0.875, 0.875, 0.2911], ["Ga", 0.0044, 0.0, 0.2495], ["Ga", 0.2456, 0.25, 0.2495], ["Ga", 0.0044, 0.5, 0.2495], ["Ga", 0.2456, 0.75, 0.2495], ["Ga", 0.5044, 0.0, 0.2495], ["Ga", 0.7456, 0.25, 0.2495], ["Ga", 0.5044, 0.5, 0.2495], ["Ga", 0.7456, 0.75, 0.2495], ["P", 0.125, 0.375, 0.2079], ["As", 0.375, 0.125, 0.2079], ["P", 0.125, 0.875, 0.2079], ["As", 0.375, 0.625, 0.2079], ["P", 0.625, 0.375, 0.2079], ["As", 0.875, 0.125, 0.2079], ["P", 0.625, 0.875, 0.2079], ["As", 0.875, 0.625, 0.2079], ["Ga", 0.0044, 0.25, 0.1663], ["Ga", 0.2456, 0.0, 0.1663], ["Ga", 0.0044, 0.75, 0.1663], ["Ga", 0.2456, 0.5, 0.1663], ["Ga", 0.5044, 0.25, 0.1663], ["Ga", 0.7456, 0.0, 0.1663], ["Ga", 0.5044, 0.75, 0.1663], ["Ga", 0.7456, 0.5, 0.1663], ["P", 0.125, 0.125, 0.1248], ["As", 0.375, 0.375, 0.1248], ["P", 0.125, 0.625, 0.1248], ["As", 0.375, 0.875, 0.1248], ["P", 0.625, 0.125, 0.1248], ["As", 0.875, 0.375, 0.1248], ["P", 0.625, 0.625, 0.1248], ["As", 0.875, 0.875, 0.1248], ["Ga", 0.9996, 0.0052, 0.0828], ["Ga", 0.2313, 0.2621, 0.0843], ["Ga", 0.9961, 0.5101, 0.0802], ["Ga", 0.2514, 0.7415, 0.0836], ["Ga", 0.4933, 0.0095, 0.0837], ["Ga", 0.7442, 0.2523, 0.0862], ["Ga", 0.4986, 0.5097, 0.0805], ["Ga", 0.7382, 0.7556, 0.0844], ["P", 0.1277, 0.391, 0.0388], ["As", 0.3605, 0.1433, 0.0435], ["P", 0.1211, 0.8633, 0.0464], ["As", 0.3677, 0.6292, 0.0333], ["P", 0.6322, 0.3796, 0.0436], ["As", 0.8746, 0.1463, 0.0424], ["P", 0.6151, 0.8787, 0.0444], ["As", 0.8548, 0.6398, 0.0382], ["Ga", 0.991, 0.2921, 0.9967], ["Ga", 0.2496, 0.9839, 0.0087], ["Ga", 0.9963, 0.7622, 0.9984], ["Ga", 0.2367, 0.5018, 0.981], ["Ga", 0.5072, 0.2648, 0.0039], ["Ga", 0.7221, 0.0271, 0.011], ["Ga", 0.4933, 0.7762, 0.9946], ["Ga", 0.7348, 0.5004, 0.995], ["O", 0.976, 0.3511, 0.8049], ["O", 0.9375, 0.3659, 0.5332], ["O", 0.8742, 0.6974, 0.6855], ["Si", 0.5322, 0.4331, 0.8437], ["O", 0.1231, 0.9808, 0.9736], ["O", 0.3863, 0.7749, 0.6628], ["Si", 0.2461, 0.47, 0.4573], ["Si", 0.1052, 0.8773, 0.8358], ["Si", 0.3975, 0.6554, 0.6346], ["Si", 0.2415, 0.2991, 0.7061], ["Si", 0.7252, 0.1568, 0.5837], ["O", 0.786, 0.9041, 0.6586], ["O", 0.6357, 0.088, 0.8524], ["O", 0.313, 0.1864, 0.6842], ["N", 0.1984, 0.256, 0.8116], ["Si", 0.7177, 0.4236, 0.6178], ["O", 0.6809, 0.0229, 0.5993], ["O", 0.3296, 0.3361, 0.743], ["O", 0.2369, 0.9489, 0.6494], ["Si", 0.1537, 0.0431, 0.5306], ["O", 0.6142, 0.6635, 0.5296], ["O", 0.7775, 0.6588, 0.7783], ["O", 0.7876, 0.2208, 0.8939], ["O", 0.3178, 0.5039, 0.498], ["Si", 0.5824, 0.5172, 0.6895], ["N", 0.6836, 0.4409, 0.6658], ["Si", 0.7131, 0.2119, 0.8516], ["O", 0.0485, 0.2934, 0.5984], ["Si", 0.3852, 0.1673, 0.5124], ["Si", 0.0191, 0.8667, 0.5737], ["N", 0.8221, 0.2603, 0.4714], ["O", 0.5026, 0.4727, 0.8892], ["Si", 0.3083, 0.2576, 0.6403], ["O", 0.4861, 0.4132, 0.5493], ["N", 0.9452, 0.0255, 0.9059], ["O", 0.7282, 0.8395, 0.7276], ["O", 0.7564, 0.4852, 0.5033], ["N", 0.0623, 0.8537, 0.7889], ["O", 0.1729, 0.5874, 0.438], ["O", 0.7091, 0.156, 0.5354], ["O", 0.695, 0.7823, 0.5947], ["O", 0.4047, 0.9611, 0.7129], ["Si", 0.0691, 0.0609, 0.9387], ["O", 0.5755, 0.1076, 0.9883], ["O", 0.0786, 0.6208, 0.9787], ["Si", 0.5103, 0.039, 0.8704], ["O", 0.3513, 0.4206, 0.425], ["Si", 0.4979, 0.4678, 0.9385], ["O", 0.5546, 0.7721, 0.942], ["O", 0.4823, 0.6863, 0.5963], ["N", 0.1165, 0.4233, 0.9446], ["Si", 0.1692, 0.0436, 0.6206], ["O", 0.1897, 0.0574, 0.4367], ["O", 0.8602, 0.1608, 0.6003], ["Si", 0.085, 0.8069, 0.7395], ["O", 0.3313, 0.854, 0.4414], ["N", 0.0736, 0.5264, 0.5753], ["Si", 0.7408, 0.8013, 0.7737], ["O", 0.3713, 0.5325, 0.9508], ["N", 0.9435, 0.8091, 0.9451], ["Si", 0.1217, 0.6195, 0.6093], ["Si", 0.4994, 0.8412, 0.8148], ["Si", 0.9865, 0.6055, 0.6936], ["O", 0.4948, 0.3307, 0.955], ["O", 0.5953, 0.5438, 0.8199], ["O", 0.9805, 0.8464, 0.5266], ["N", 0.597, 0.7675, 0.7895], ["O", 0.1663, 0.0071, 0.8369], ["O", 0.0685, 0.6016, 0.6549], ["Si", 0.6167, 0.6675, 0.5792], ["O", 0.8914, 0.4419, 0.9727], ["O", 0.6827, 0.668, 0.4536], ["N", 0.961, 0.8962, 0.7241], ["Si", 0.3041, 0.1562, 0.9026], ["O", 0.1028, 0.2913, 0.7212], ["O", 0.9237, 0.2713, 0.6673], ["Si", 0.003, 0.5194, 0.9519], ["O", 0.5393, 0.4974, 0.4746], ["Si", 0.1099, 0.3853, 0.8187], ["Si", 0.1307, 0.3552, 0.8997], ["Si", 0.5093, 0.2961, 0.5792], ["O", 0.4678, 0.177, 0.5523], ["N", 0.1229, 0.9851, 0.5761], ["Si", 0.0033, 0.731, 0.9075], ["Si", 0.9705, 0.2073, 0.6271], ["Si", 0.8695, 0.3925, 0.492], ["O", 0.7999, 0.1976, 0.8137], ["O", 0.2007, 0.4676, 0.7915], ["N", 0.2253, 0.8493, 0.7259], ["Si", 0.951, 0.9555, 0.7726], ["O", 0.8231, 0.9092, 0.7937], ["O", 0.5518, 0.9983, 0.9202], ["Si", 0.7602, 0.9037, 0.6108], ["O", 0.9777, 0.8972, 0.4502], ["Si", 0.6592, 0.5847, 0.4922], ["Si", 0.4741, 0.04, 0.9609], ["Si", 0.8408, 0.8357, 0.6967], ["Si", 0.9819, 0.4122, 0.5777], ["O", 0.3709, 0.1294, 0.9466], ["Si", 0.3174, 0.9465, 0.7518], ["O", 0.6669, 0.5389, 0.5919], ["O", 0.401, 0.0568, 0.4776], ["N", 0.5182, 0.8806, 0.8622], ["O", 0.0625, 0.6674, 0.7303], ["O", 0.4211, 0.3129, 0.617], ["N", 0.652, 0.2882, 0.5965], ["Si", 0.3129, 0.8804, 0.6834], ["O", 0.7709, 0.9712, 0.9639], ["N", 0.5782, 0.5553, 0.7366], ["O", 0.4188, 0.3865, 0.8169], ["O", 0.0192, 0.2655, 0.8844], ["O", 0.2569, 0.156, 0.6103], ["O", 0.1795, 0.0836, 0.9086], ["O", 0.1214, 0.4484, 0.8623], ["N", 0.9871, 0.1846, 0.9551], ["Si", 0.6329, 0.6084, 0.7777], ["O", 0.8938, 0.9098, 0.5927], ["O", 0.1696, 0.3464, 0.4574], ["O", 0.263, 0.2955, 0.9009], ["N", 0.0031, 0.099, 0.7861], ["Si", 0.9144, 0.2297, 0.7865], ["N", 0.0823, 0.7843, 0.8716], ["O", 0.3826, 0.8911, 0.7931], ["Si", 0.9633, 0.3294, 0.7087], ["N", 0.6449, 0.1315, 0.4505], ["O", 0.7447, 0.8622, 0.8979], ["O", 0.4028, 0.9256, 0.9815], ["N", 0.3917, 0.1173, 0.8654], ["O", 0.8765, 0.2665, 0.7419], ["O", 0.0809, 0.7582, 0.5968], ["O", 0.0293, 0.0683, 0.5065], ["Si", 0.4396, 0.4257, 0.5045], ["Si", 0.9477, 0.9505, 0.4941], ["O", 0.9421, 0.4697, 0.4592], ["Si", 0.6014, 0.8545, 0.9068], ["O", 0.8592, 0.422, 0.6056], ["O", 0.4639, 0.5578, 0.6634], ["O", 0.268, 0.6213, 0.6172], ["O", 0.2203, 0.9344, 0.5055], ["O", 0.6294, 0.3259, 0.8466], ["Si", 0.7477, 0.1352, 0.4896], ["Si", 0.28, 0.9715, 0.4635], ["O", 0.2461, 0.1562, 0.5261], ["O", 0.812, 0.0019, 0.4916], ["O", 0.9495, 0.4734, 0.709], ["O", 0.052, 0.0958, 0.6435], ["Si", 0.3024, 0.3589, 0.7898], ["O", 0.4155, 0.2898, 0.4877], ["O", 0.963, 0.5922, 0.911], ["Si", 0.9208, 0.1832, 0.9085], ["Si", 0.1564, 0.1126, 0.801], ["Si", 0.8503, 0.9225, 0.9281], ["O", 0.6198, 0.5317, 0.9576], ["O", 0.2504, 0.0667, 0.7667], ["O", 0.2384, 0.3714, 0.6626]]}, "structure_after_r2scan": {"lattice_angstrom": [[11.115, 0.0, 0.0], [0.0, 11.115, 0.0], [0.0, 0.0, 33.409]], "sites_fractional": [["Ga", 0.0401, 0.9934, 0.4126], ["Ga", 0.2398, 0.2624, 0.4148], ["Ga", 0.022, 0.497, 0.4157], ["Ga", 0.2479, 0.7352, 0.4116], ["Ga", 0.5259, 0.0381, 0.4238], ["Ga", 0.7438, 0.235, 0.4199], ["Ga", 0.4966, 0.48, 0.4151], ["Ga", 0.7395, 0.7389, 0.4124], ["P", 0.1209, 0.3729, 0.3685], ["As", 0.3797, 0.1309, 0.378], ["P", 0.1325, 0.8606, 0.3689], ["As", 0.3924, 0.626, 0.3732], ["P", 0.6354, 0.3702, 0.3772], ["As", 0.8888, 0.1222, 0.3778], ["P", 0.6237, 0.8837, 0.379], ["As", 0.8862, 0.6263, 0.376], ["Ga", 0.9998, 0.2452, 0.3312], ["Ga", 0.2521, 0.0019, 0.3334], ["Ga", 0.0021, 0.7484, 0.3303], ["Ga", 0.2499, 0.5025, 0.3324], ["Ga", 0.5073, 0.2517, 0.3336], ["Ga", 0.7528, 0.0024, 0.3352], ["Ga", 0.5123, 0.7586, 0.3329], ["Ga", 0.749, 0.5023, 0.3341], ["P", 0.125, 0.125, 0.2911], ["As", 0.375, 0.375, 0.2911], ["P", 0.125, 0.625, 0.2911], ["As", 0.375, 0.875, 0.2911], ["P", 0.625, 0.125, 0.2911], ["As", 0.875, 0.375, 0.2911], ["P", 0.625, 0.625, 0.2911], ["As", 0.875, 0.875, 0.2911], ["Ga", 0.0044, 0.0, 0.2495], ["Ga", 0.2456, 0.25, 0.2495], ["Ga", 0.0044, 0.5, 0.2495], ["Ga", 0.2456, 0.75, 0.2495], ["Ga", 0.5044, 0.0, 0.2495], ["Ga", 0.7456, 0.25, 0.2495], ["Ga", 0.5044, 0.5, 0.2495], ["Ga", 0.7456, 0.75, 0.2495], ["P", 0.125, 0.375, 0.2079], ["As", 0.375, 0.125, 0.2079], ["P", 0.125, 0.875, 0.2079], ["As", 0.375, 0.625, 0.2079], ["P", 0.625, 0.375, 0.2079], ["As", 0.875, 0.125, 0.2079], ["P", 0.625, 0.875, 0.2079], ["As", 0.875, 0.625, 0.2079], ["Ga", 0.0044, 0.25, 0.1663], ["Ga", 0.2456, 0.0, 0.1663], ["Ga", 0.0044, 0.75, 0.1663], ["Ga", 0.2456, 0.5, 0.1663], ["Ga", 0.5044, 0.25, 0.1663], ["Ga", 0.7456, 0.0, 0.1663], ["Ga", 0.5044, 0.75, 0.1663], ["Ga", 0.7456, 0.5, 0.1663], ["P", 0.125, 0.125, 0.1248], ["As", 0.375, 0.375, 0.1248], ["P", 0.125, 0.625, 0.1248], ["As", 0.375, 0.875, 0.1248], ["P", 0.625, 0.125, 0.1248], ["As", 0.875, 0.375, 0.1248], ["P", 0.625, 0.625, 0.1248], ["As", 0.875, 0.875, 0.1248], ["Ga", 0.0022, 0.0013, 0.0824], ["Ga", 0.2341, 0.2588, 0.0839], ["Ga", 0.998, 0.5069, 0.08], ["Ga", 0.2542, 0.7377, 0.0836], ["Ga", 0.4951, 0.0069, 0.0836], ["Ga", 0.7462, 0.2493, 0.0855], ["Ga", 0.4994, 0.5073, 0.0802], ["Ga", 0.7402, 0.7525, 0.084], ["P", 0.1247, 0.3821, 0.0382], ["As", 0.36, 0.1358, 0.0426], ["P", 0.1199, 0.8543, 0.0464], ["As", 0.367, 0.6219, 0.033], ["P", 0.6287, 0.3723, 0.0432], ["As", 0.8741, 0.1389, 0.0414], ["P", 0.6134, 0.8729, 0.0446], ["As", 0.8539, 0.631, 0.0377], ["Ga", 0.987, 0.2822, 0.9946], ["Ga", 0.2478, 0.9753, 0.0084], ["Ga", 0.9974, 0.7484, 0.9975], ["Ga", 0.2305, 0.485, 0.9811], ["Ga", 0.5073, 0.253, 0.0023], ["Ga", 0.7216, 0.0178, 0.0103], ["Ga", 0.492, 0.7683, 0.9948], ["Ga", 0.7314, 0.4904, 0.9945], ["O", 0.9639, 0.3369, 0.8042], ["O", 0.9356, 0.3559, 0.5313], ["O", 0.8687, 0.6849, 0.6814], ["Si", 0.5219, 0.4175, 0.8431], ["O", 0.1144, 0.9754, 0.9761], ["O", 0.3794, 0.761, 0.6625], ["Si", 0.2406, 0.4659, 0.4572], ["Si", 0.0935, 0.863, 0.8345], ["Si", 0.3933, 0.643, 0.6338], ["Si", 0.2324, 0.2854, 0.705], ["Si", 0.7216, 0.1451, 0.5815], ["O", 0.7742, 0.8925, 0.6575], ["O", 0.6274, 0.0695, 0.8505], ["O", 0.3047, 0.1711, 0.6844], ["N", 0.1866, 0.2416, 0.8101], ["Si", 0.7158, 0.4123, 0.6159], ["O", 0.6774, 0.0114, 0.5971], ["O", 0.3188, 0.3232, 0.7423], ["O", 0.2287, 0.9341, 0.6494], ["Si", 0.1479, 0.0336, 0.53], ["O", 0.6079, 0.654, 0.5284], ["O", 0.7686, 0.6415, 0.7777], ["O", 0.7819, 0.2027, 0.8907], ["O", 0.3121, 0.4995, 0.4979], ["Si", 0.5787, 0.5014, 0.6878], ["N", 0.6806, 0.4283, 0.6637], ["Si", 0.702, 0.1949, 0.8494], ["O", 0.0456, 0.2807, 0.5967], ["Si", 0.3792, 0.1595, 0.5123], ["Si", 0.0151, 0.8539, 0.5729], ["N", 0.8179, 0.2517, 0.4703], ["O", 0.4947, 0.4634, 0.8884], ["Si", 0.3048, 0.2415, 0.6403], ["O", 0.4764, 0.4033, 0.5503], ["N", 0.9397, 0.0092, 0.9059], ["O", 0.7177, 0.8169, 0.7253], ["O", 0.7505, 0.4746, 0.5027], ["N", 0.0496, 0.8407, 0.7877], ["O", 0.1685, 0.5833, 0.4374], ["O", 0.7034, 0.1417, 0.5332], ["O", 0.6919, 0.7714, 0.5926], ["O", 0.3944, 0.9445, 0.7136], ["Si", 0.061, 0.0479, 0.9391], ["O", 0.5747, 0.0956, 0.987], ["O", 0.0787, 0.6055, 0.9775], ["Si", 0.5031, 0.0198, 0.869], ["O", 0.3451, 0.416, 0.4247], ["Si", 0.4955, 0.4537, 0.9376], ["O", 0.5502, 0.7586, 0.942], ["O", 0.4798, 0.676, 0.596], ["N", 0.1104, 0.4045, 0.944], ["Si", 0.1643, 0.0295, 0.62], ["O", 0.1861, 0.0601, 0.4356], ["O", 0.858, 0.1481, 0.5966], ["Si", 0.0724, 0.7921, 0.7383], ["O", 0.3274, 0.8552, 0.4389], ["N", 0.0715, 0.5148, 0.5733], ["Si", 0.7298, 0.783, 0.7718], ["O", 0.3677, 0.5113, 0.9523], ["N", 0.9431, 0.7934, 0.9443], ["Si", 0.119, 0.6063, 0.6074], ["Si", 0.4898, 0.8218, 0.8139], ["Si", 0.9797, 0.5925, 0.6907], ["O", 0.5015, 0.3152, 0.9528], ["O", 0.589, 0.5236, 0.8186], ["O", 0.9737, 0.8373, 0.5257], ["N", 0.5858, 0.7488, 0.7876], ["O", 0.1467, 0.996, 0.8369], ["O", 0.0677, 0.5892, 0.6534], ["Si", 0.6131, 0.6565, 0.5782], ["O", 0.8882, 0.4315, 0.973], ["O", 0.6723, 0.653, 0.4518], ["N", 0.9491, 0.8814, 0.7228], ["Si", 0.2978, 0.1379, 0.9017], ["O", 0.093, 0.2779, 0.7192], ["O", 0.9152, 0.2562, 0.6647], ["Si", 0.0003, 0.5048, 0.951], ["O", 0.5323, 0.4859, 0.4752], ["Si", 0.0981, 0.3702, 0.8178], ["Si", 0.1244, 0.3374, 0.8984], ["Si", 0.5049, 0.2843, 0.5792], ["O", 0.4636, 0.1666, 0.5516], ["N", 0.1194, 0.9721, 0.575], ["Si", 0.0002, 0.7152, 0.9062], ["Si", 0.9658, 0.1944, 0.6246], ["Si", 0.8647, 0.3838, 0.4911], ["O", 0.7826, 0.1889, 0.8099], ["O", 0.1888, 0.4535, 0.7909], ["N", 0.2142, 0.8328, 0.7255], ["Si", 0.9377, 0.9415, 0.7709], ["O", 0.8098, 0.894, 0.7914], ["O", 0.5481, 0.9833, 0.9191], ["Si", 0.7556, 0.8924, 0.6094], ["O", 0.9789, 0.8902, 0.4493], ["Si", 0.6523, 0.5725, 0.4916], ["Si", 0.4722, 0.0287, 0.9597], ["Si", 0.8307, 0.8203, 0.6946], ["Si", 0.9808, 0.4015, 0.576], ["O", 0.369, 0.1179, 0.9456], ["Si", 0.3054, 0.9286, 0.752], ["O", 0.6648, 0.5279, 0.5899], ["O", 0.3961, 0.0524, 0.4767], ["N", 0.5145, 0.8611, 0.8614], ["O", 0.0496, 0.653, 0.729], ["O", 0.4205, 0.295, 0.6181], ["N", 0.6496, 0.277, 0.5942], ["Si", 0.304, 0.8646, 0.6834], ["O", 0.7685, 0.9517, 0.9646], ["N", 0.5728, 0.5328, 0.7354], ["O", 0.4059, 0.3739, 0.8169], ["O", 0.0143, 0.2463, 0.8831], ["O", 0.2541, 0.1407, 0.61], ["O", 0.174, 0.066, 0.9099], ["O", 0.1117, 0.4318, 0.8617], ["N", 0.975, 0.1709, 0.9541], ["Si", 0.6253, 0.5886, 0.7763], ["O", 0.8915, 0.8962, 0.5932], ["O", 0.1622, 0.3437, 0.4572], ["O", 0.2565, 0.2774, 0.8993], ["N", 0.989, 0.0862, 0.7846], ["Si", 0.9017, 0.2177, 0.7842], ["N", 0.0795, 0.7662, 0.87], ["O", 0.3707, 0.8734, 0.7936], ["Si", 0.9541, 0.3164, 0.7058], ["N", 0.6408, 0.1239, 0.4485], ["O", 0.7411, 0.8454, 0.8981], ["O", 0.4005, 0.916, 0.9813], ["N", 0.3811, 0.0926, 0.8644], ["O", 0.8671, 0.2561, 0.7395], ["O", 0.0778, 0.7459, 0.5957], ["O", 0.0228, 0.06, 0.5062], ["Si", 0.431, 0.4176, 0.5055], ["Si", 0.9434, 0.9416, 0.4932], ["O", 0.9311, 0.4639, 0.4572], ["Si", 0.5974, 0.8386, 0.9061], ["O", 0.8569, 0.4104, 0.6036], ["O", 0.4599, 0.5447, 0.6621], ["O", 0.2657, 0.6085, 0.6152], ["O", 0.213, 0.928, 0.5029], ["O", 0.6126, 0.3057, 0.848], ["Si", 0.7437, 0.1252, 0.4877], ["Si", 0.2751, 0.9705, 0.4621], ["O", 0.2404, 0.1468, 0.5259], ["O", 0.8076, 0.9912, 0.4884], ["O", 0.9415, 0.4601, 0.7053], ["O", 0.0462, 0.0831, 0.6418], ["Si", 0.2908, 0.345, 0.789], ["O", 0.406, 0.2832, 0.4878], ["O", 0.9589, 0.5767, 0.9105], ["Si", 0.9136, 0.1658, 0.9066], ["Si", 0.1422, 0.0983, 0.7999], ["Si", 0.8468, 0.9054, 0.9281], ["O", 0.6164, 0.5198, 0.9568], ["O", 0.2381, 0.0487, 0.7669], ["O", 0.2338, 0.3569, 0.6614]]}, "definitions": "The barrier for holes is the channel's valence edge less the insulator's, and that for electrons is the insulator's conduction edge less the channel's. By our own rule, the glass's valence edge passes over one filled level for every 20 anions, which in oxides usually puts it 0.2 to 0.7 eV under the highest, and with nitrogen can put it further. Its conduction edge passes over up to as many empty levels that are spread over fewer than ten atoms.", "run_times": ["r²SCAN and HSE06 on the channel's crystal in our DFT code (8 atoms): 49 s on 16 vCPUs (AMD EPYC).", "melt, quench and vibrations of the glass with PET-MAD, 6 runs (121 atoms): 1,526 to 1,768 s each on 4 vCPUs (Intel Xeon).", "r²SCAN relaxation of the glass in our DFT code, 6 runs (121 atoms): 119 to 493 s each on 16 vCPUs (AMD EPYC, Intel Xeon).", "levels of the glass in our DFT code, once with HSE06 and twice with dielectric-dependent PBE0, 6 runs (121 atoms): 172 to 542 s each on 16 vCPUs (AMD EPYC, Intel Xeon).", "melt and quench of the insulator on the channel with PET-MAD, 10 runs (243 atoms): 580 to 2,137 s each on 16 vCPUs (AMD EPYC, Intel Xeon).", "r²SCAN relaxation of the stack in our DFT code, 10 runs (243 atoms): 220 to 588 s each on 16 vCPUs (AMD EPYC, Intel Xeon)."]}